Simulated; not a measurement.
{"formula": "CePdPb", "space_group": "P-62m", "property": "plasma frequency and Fermi velocity", "method": {"name": "r²SCAN", "program": "The DFT code and BoltzTraP2 26.3.1", "known_error": "In our tests on 28 metals, its plasma frequencies missed the measured ones by 13% in the median and were mostly too high, most of all in the magnets Fe and FeSn, at 1.7 and 2.6 times the measured."}, "notes": ["BoltzTraP2 interpolated the bands from 108 irreducible k-points. The sums over the Fermi surface are at 300 K, without spin–orbit coupling. The plasma frequency is Drude's, unscreened. All electrons are taken to have one mean free path λ, which isn't calculated. Correlations that make electrons heavier are left out.", "These are the figures of the magnetic order that is given, and can change much with that order.", "Where Ce's 4f states lie at the Fermi level, their correlation can make the real velocity and plasma frequency far lower.", "The remaining notes are on the crystal's structure and ground state.", "r²SCAN leaves the 4f electron of trivalent Ce at the Fermi level, which can make an insulator a metal. A partly filled 4f shell has several states in r²SCAN, and a calculation can end in one that is up to 0.1 eV per atom above the lowest.", "r²SCAN can give a metal moments that are too large, or that the real one lacks, and can choose the wrong order."], "caution": "The crystal's structure or ground state is in some doubt; see the notes after the results.", "structure": {"cell": {"a": 7.785, "c": 4.185}, "sites": [["Ce", "3f", 0.4118, 0, 0], ["Pd", "1a", 0, 0, 0], ["Pd", "2d", "1/3", "2/3", 0.5], ["Pb", "3g", 0.7448, 0, 0.5]], "relaxed_in": "r²SCAN", "starting_structure": "a calculated one from the Open Quantum Materials Database"}, "values": {"plasma_frequency_eV": 2.16, "rms_fermi_velocity_1e5_m_per_s": 3.39, "resistivity_times_mean_free_path_1e-16_ohm_m2": 38.1, "lowest_plasma_frequency_eV": 1.81, "highest_plasma_frequency_eV": 2.73, "resistivity_times_mean_free_path_along_best_axis_1e-16_ohm_m2": 22.9, "resistivity_times_mean_free_path_along_worst_axis_1e-16_ohm_m2": 56.9, "spin_polarisation_of_current_percent": -5}, "ground_state": {"method": "r²SCAN", "program": "dft", "energy_above_hull_meV_per_atom": 0, "magnetic_order": "ferromagnetic", "kind_of_order_is_decided_in_this_method": false}, "notes_on_the_results": {"notes": ["The plasma frequency is 1.81 eV in the ab plane and 2.73 along c, with a root mean square of 2.16.", "The resistivity times λ is 56.9 × 10⁻¹⁶ Ω m² in the ab plane and 22.9 along c, with a harmonic mean of 38.1.", "The mean plasma frequency is 1.49 eV for the majority spin and 1.56 eV for the minority spin, which add in squares. In these sums the two spins have 0.25 and 0.13 states per eV and atom, with root-mean-square velocities of 2.90 and 4.15 × 10⁵ m/s. With one relaxation time, the current's spin polarisation is 5%, in favour of the minority spin.", "The remaining notes are on the crystal's structure and ground state.", "The magnetic order is undecided, since the states that were compared may fill their orbitals differently.", "Spin–orbit coupling takes the ground state's density of states at the Fermi level from 0.37 to 0.00 per eV per atom."]}, "run_times": {"this_property": ["r²SCAN single point with band energies, 7 runs (9 atoms, 588 k-points, spin-polarised): from 2.4 min (bands at 42 k-points) to 4.2 min (bands at 320 k-points) on 16 vCPUs (AMD EPYC), summing to 21 min.", "BoltzTraP2, band interpolation and Boltzmann transport, 2 runs (9 atoms, 17 bands): 4 s (108 irreducible k-points) and 5 s (42 irreducible k-points) on 4 vCPUs (AMD EPYC).", "Together these used 5.7 vCPU-hours."]}}